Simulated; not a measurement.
{"formula": "Rb2NaInH6", "space_group": "Fm-3m", "property": "effective masses", "method": {"name": "r²SCAN without spin–orbit coupling or phonons, as the bare bands' conductivity masses, averaged over each edge's carriers at 300 K", "program": "The DFT code and BoltzTraP2 26.3.1", "known_error": "In our tests against HSE06 with spin–orbit coupling, r²SCAN's mean masses were 8% off for the electrons of 12 semiconductors and 13% off for the holes of nine, which were mostly too light."}, "notes": ["The distance to the next band is the least at one k-point, among the states within 0.1 eV of the edge.", "The remaining notes are on the crystal's structure and ground state.", "The gap in r²SCAN is typically 20 to 30% too narrow, by our tests."], "structure": {"cell": {"a": 8.577}, "sites": [["Rb", "8c", 0.25, 0.25, 0.25], ["Na", "4a", 0, 0, 0], ["In", "4b", 0.5, 0.5, 0.5], ["H", "24e", 0.2712, 0, 0]], "relaxed_in": "r²SCAN", "starting_structure": "a calculated one from the Alexandria database"}, "values": {"electron_mass_mₑ": 0.36, "electron_density_of_states_mass_mₑ": 0.36, "effective_density_of_conduction_states_at_300_K_per_cm3": 5.4e+18, "conduction_bottom_at": "Γ", "distance_to_the_next_conduction_band_eV": 3.93, "hole_mass_mₑ": 0.89, "hole_density_of_states_mass_mₑ": 2.0, "effective_density_of_valence_states_at_300_K_per_cm3": 6.9e+19, "valence_top_at": "X", "distance_to_the_next_valence_band_eV": 1.24}, "ground_state": {"method": "r²SCAN", "program": "dft", "energy_above_hull_meV_per_atom": 4, "magnetic_order": "none"}, "run_times": {"this_property": ["r²SCAN single point with band energies, 4 runs (10 atoms, 4×4×4 k-mesh): from 7 s (bands at 20 k-points) to 11 s (bands at 94 k-points) on 4 vCPUs (Intel Xeon), summing to 36 s.", "r²SCAN single point with band energies, 2 runs (10 atoms, 4×4×4 k-mesh, bands at 320 k-points): 4 to 5 s each on 16 vCPUs (Intel Xeon).", "BoltzTraP2, band interpolation and Boltzmann transport (10 atoms, 3 bands, 200 irreducible k-points): 10 s on 4 vCPUs (AMD EPYC).", "Together these used 5.5 vCPU-minutes."]}}